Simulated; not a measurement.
{"formula": "Cs3Rb3MgCl8", "space_group": "R-3m", "property": "Bader charges", "method": {"name": "r²SCAN+rVV10, with Bader's analysis of the density", "program": "our DFT code", "known_error": "In our tests on over 100 crystals, our DFT code's and VASP's mean charges of an element differed by 0.01 e in the median, and by about 0.3 e at most, in perchlorates, where our DFT code's match a calculation with all the electrons."}, "notes": ["A Bader charge is not an oxidation state: in a salt it's usually smaller, and in an alloy it also counts how the atoms share the space.", "Our own script averages the atoms' charges, and gives any maximum of the density on a bond between two like atoms of a non-metal or metalloid to those atoms.", "The remaining notes are on the crystal's structure and ground state.", "The gap of a halide in r²SCAN+rVV10 is typically 25 to 35% too narrow, by our tests."], "values": {"mean_charges_e": {"Cs": 0.86, "Rb": 0.86, "Mg": 1.75, "Cl": -0.86}, "mean_basin_volumes_Å3": {"Cs": 38.3, "Rb": 28.2, "Mg": 5.8, "Cl": 36.2}}, "structure": {"cell": {"a": 9.154, "c": 23.53}, "sites": [["Cs", "9d", 0.5, 0, 0.5], ["Rb", "9e", 0.5, 0, 0], ["Mg", "3a", 0, 0, 0], ["Cl", "6c", 0, 0, 0.256], ["Cl", "18h", 0.1329, 0.8671, 0.0625]], "relaxed_in": "r²SCAN+rVV10", "starting_structure": "a calculated one from the Alexandria database"}, "ground_state": {"method": "r²SCAN+rVV10", "program": "our DFT code", "energy_above_hull_meV_per_atom": 60, "magnetic_order": "none"}, "notes_on_the_results": {"notes": ["The basins leave out 13% of the cell, where the density is under 0.001 electrons per bohr³."]}, "run_times": {"this_property": ["Our DFT code, r²SCAN+rVV10 single point with Bader charges (15 atoms, 4×4×4 k-mesh): 52 s on 4 vCPUs (Intel Xeon)."]}}